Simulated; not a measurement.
{"formula": "Li4BiCuO6", "space_group": "C2", "property": "band gap", "method": {"name": "HSE06, without phonons or spin–orbit coupling, but for the values that name the coupling", "program": "dft", "known_error": "In our tests on nine magnetic oxides of copper, HSE06's gap was always wider than the measured one, by 1.4 eV on average."}, "notes": ["Whether the gap is direct is judged in the zone of the magnetic cell, which is twice as large as the crystal's primitive cell and folds its bands.", "Excitations within a partly filled d shell can absorb light far below this gap.", "That is with the moments along c, and is only an estimate, since a magnet's band edges may be other states in the two methods.", "The remaining notes are on the crystal's structure and ground state.", "r²SCAN can choose the wrong magnetic order, or give one to a crystal that really has none."], "structure": {"cell": {"a": 5.193, "b": 9.083, "c": 5.151, "beta": 108.58}, "sites": [["Li", "2a", 0, 0, 0], ["Li", "2a", 0, 0.3215, 0], ["Li", "2a", 0, 0.6968, 0], ["Li", "2b", 0, 0.17, 0.5], ["Bi", "2b", 0, 0.5041, 0.5], ["Cu", "2b", 0, 0.8365, 0.5], ["O", "4c", 0.2416, 0.8413, 0.2649], ["O", "4c", 0.2612, 0.4901, 0.2648], ["O", "4c", 0.2271, 0.6758, 0.7389]], "relaxed_in": "r²SCAN", "starting_structure": "a calculated one from the Open Quantum Materials Database"}, "values": {"band_gap_eV": 2.92, "gap_type": "indirect", "least_direct_gap_eV": 2.97, "band_gap_with_spin_orbit_eV": 2.91}, "ground_state": {"method": "r²SCAN", "program": "dft", "energy_above_hull_meV_per_atom": 9, "band_gap_eV": 1.47, "band_gap_with_spin_orbit_eV": 1.46, "magnetic_order": "antiferromagnetic"}, "notes_on_the_results": {"notes": ["The gap with spin–orbit coupling is HSE06's, less the 0.01 eV that the coupling takes from the gap in r²SCAN on this structure."]}, "run_times": {"this_property": ["HSE06 single point with band energies (24 atoms, 32 k-points, bands at 6 k-points, spin-polarised): 92 s on 16 vCPUs (Intel Xeon)."]}}